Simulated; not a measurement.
{"formula": "Sm2MnGa6", "space_group": "Fm-3m", "property": "optical response and colour of a metal", "method": {"name": "r²SCAN", "program": "our DFT code", "known_error": "In our tests on 21 metals, its reflectance near 633 nm missed the measured one by 4 percentage points in the median, but by 19 to 28 in copper, TiN and AuAl₂, and in an earlier test by 38 in VN."}, "notes": ["The spectrum is that of independent particles, without local fields or spin–orbit coupling. The free electrons' damping isn't calculated, but taken as 0.1 eV. The transitions between bands are smeared by 0.1 eV, and their lifetimes, which would smooth peaks and dips, are left out.", "A reflectance is a flat surface's at normal incidence, and the colour is that of its mirror reflection in daylight. They and ε are means over polarisations. The film is free-standing and has that mean ε, and the sunlight is AM1.5G. The sphere is far smaller than the wavelength, and a value for a range is a mean over photon energy. The dip is the lowest clear local minimum from 390 to 750 nm, and its place is only rough.", "These are the figures of the magnetic order that is given, and can change much with that order. The plasma energy and colour can be far off if the moments are false. The 4f electrons of Sm are held in the core, so every transition from or to them is missing.", "The lowest plasmon is taken as the first energy at which ε₁ rises through zero with an ε₂ under 2, or under 5 if that zero is sharp. The strongest peak of energy loss can lie far higher. Over 8 eV ε₁ often grazes zero, so the plasmon can be many eV wide, and another zero could have counted. Its energy hasn't been tested against measurement.", "The remaining notes are on the crystal's structure and ground state.", "Sm is calculated as trivalent, with its 4f electrons held in the core, so their moment and levels are left out. Its PAW file is pslibrary's, regenerated with an added f projector that was set by agreement with VASP.", "r²SCAN can give a metal moments that are too large, or that the real one lacks, and can choose the wrong order."], "values": {"unscreened_plasma_energy_of_free_electrons_eV": 4.43, "lowest_plasmon_eV": 14.26, "interband_onset_eV": null, "reflectance_percent": {"450 nm": 53, "550 nm": 53, "633 nm": 56, "650 nm": 55}, "permittivity_at_633_nm": {"ε1": 4.4, "ε2": 27}, "dip_in_reflectance": {"wavelength_nm": 440, "reflectance_percent": 53}, "interband_ε2": {"0.5 eV": 31, "0.75 eV": 28, "1 eV": 27, "1.25 eV": 24, "1.5 eV": 24, "2 eV": 26, "3 eV": 20, "5 eV": 9.9}, "colour_CIELAB": {"L*": 79, "a*": 1, "b*": 1, "C*": 1}, "sunlight_absorbed_by_an_opaque_piece_percent": 43, "daylight_through_a_10_nm_film_percent": 19, "absorption_of_a_small_sphere_in_water_um2_per_um3": {"400 to 700 nm": 11, "700 to 1350 nm": 5.0}, "mean_interband_ε2_from_800_to_2500_nm": 26}, "structure": {"cell": {"a": 8.806}, "sites": [["Sm", "8c", 0.25, 0.25, 0.25], ["Mn", "4a", 0, 0, 0], ["Ga", "24e", 0.2842, 0, 0]], "relaxed_in": "r²SCAN", "starting_structure": "a calculated one from the Materials Project"}, "ground_state": {"method": "r²SCAN", "program": "our DFT code", "energy_above_hull_meV_per_atom": 0, "magnetic_order_without_4f_moments": "ferromagnetic"}, "notes_on_the_results": {"notes": ["The mean ε₁ first rises through zero at 0.99 eV, but with an ε₂ of 29 that is too damped to count as a plasmon. The lowest zero that is sharp, or has little loss, is the plasmon at 14.26 eV.", "The mean ε₂ of the transitions between bands is already over 1 at 0.3 eV, the lowest energy that is looked at, so no onset is given. A clear window, in which it stays under 1 just above the plasmon, is looked for only where the plasmon lies under 5 eV.", "The absorption of a small sphere of it in water has no strong, clear peak between 0.5 and 5 eV, but rises to 54 μm² per μm³ by 5 eV. The sphere's plasmon needs ε₁ near −3.5 and a small ε₂."]}, "run_times": {"this_property": ["Our DFT code, r²SCAN single point with independent-particle optics (9 atoms, 8×8×8 k-mesh, 65 empty bands, spin-polarised): 15 min on 4 vCPUs (AMD EPYC)."]}}